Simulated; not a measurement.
{"formula": "Cs3Y2US6", "space_group": "C2/m", "property": "relaxed structure and formation energy", "method": {"name": "r²SCAN+rVV10", "program": "dft", "known_error": "On compounds of Pa to Cm in our tests, with or without rVV10, it missed over 50 measured formation enthalpies by 0.07 to 0.08 eV per atom and 147 volumes by 2.2% on average. Its competing phases and elements may have used any of our builds. Put on one zero, their energies agreed within 0.13 meV per atom in nine of ten, but about one magnetic run in fifty ended in another state."}, "notes": ["A learned potential took the relaxation's first steps, and DFT finished it. No distortion of lower symmetry was looked for, except any that an order of spins or orbitals brings, so the crystal may be unstable against one.", "The hull is built from a list of measured and predicted phases of these elements, in the same method. Most of those were relaxed by a learned potential and then loosely by DFT, which in a few left the potential's cell as it was.", "In our tests the cohesive energies of 22 transition metals missed by 0.4 eV per atom on average, and a compound carries its elements' errors in proportion.", "In our tests the cohesive energies of Th to Cm missed by up to 1 eV per atom.", "A label such as Cs1 counts that element's sites, in the structure's order.", "The formation energy is relative to bcc Cs, hcp Y (ferromagnetic in r²SCAN+rVV10, unlike the real metal; the moments lower that metal by about 40 meV per Y atom), α-U and orthorhombic S₈.", "Our list of phases has no other structure of this formula, so none was compared.", "A partly filled 5f shell has several states in r²SCAN, and a calculation can end in one that is up to 0.1 eV per atom above the lowest, with another gap and another ranking of the magnetic orders.", "The moments on uranium are the spins alone, without the orbital moment, which opposes the spin and is usually as large or larger. The real moments on uranium, and their order, may be quite different, or they may vanish.", "Uranium has no stable isotope, so this crystal is radioactive.", "r²SCAN+rVV10 can give a metal moments that are too large, or that the real one lacks, and can choose the wrong order."], "caution": "Some of these results are doubtful; see the notes after them.", "structure": {"cell": {"a": 7.11, "b": 12.316, "c": 8.373, "beta": 106.45}, "sites": [["Cs", "2a", 0, 0, 0], ["Cs", "4g", 0, 0.3337, 0], ["Y", "4h", 0, 0.1667, 0.5], ["U", "2d", 0, 0.5, 0.5], ["S", "4i", 0.2217, 0, 0.6841], ["S", "8j", 0.2314, 0.3302, 0.6845]], "relaxed_in": "r²SCAN+rVV10", "before_relaxation": {"source": "a calculated one from the Alexandria database", "space_group": "C2/m", "cell": {"a": 7.143, "b": 12.379, "c": 8.416, "beta": 106.46}, "sites": [["Cs", "2a", 0, 0, 0], ["Cs", "4g", 0, 0.3323, 0], ["Y", "4h", 0, 0.1665, 0.5], ["U", "2d", 0, 0.5, 0.5], ["S", "4i", 0.2271, 0, 0.6823], ["S", "8j", 0.2276, 0.333, 0.682]]}}, "values": {"formation_energy_eV_per_atom": -2.033, "energy_above_hull_meV_per_atom": 6, "cohesive_energy_eV_per_atom": 4.99, "band_gap_eV": 0.0, "states_at_fermi_level_per_eV_per_atom": 0.13, "unenhanced_sommerfeld_coefficient_mJ_per_K2_per_mol_of_atoms": 0.31, "density_g_per_cm3": 4.76, "volume_Å3_per_atom": 29.3, "magnetic_order": "ferromagnetic", "kind_of_order_is_decided_in_this_method": false, "net_moment_μB_per_formula_unit": 3.0, "formation_energy_with_spin_orbit_eV_per_atom": -2.024, "band_gap_with_spin_orbit_eV": 0.0, "states_at_fermi_level_with_spin_orbit_per_eV_per_atom": null, "dimensions_of_bonding": 3, "is_polar": false, "nearest_neighbours_Å": {"Y–S": 2.78, "U–S": 2.83, "Cs–S": 3.44}, "neighbours": {"Cs1": "6 S (2 at 3.44 and 4 at 3.49 Å)", "Cs2": "6 S (2 at 3.44, 2 at 3.48 and 2 at 3.49 Å)", "Y": "6 S at 2.78 Å [YS₆ octahedron, angles 85 to 94°]", "U": "6 S at 2.83 Å [US₆ octahedron, angles 85 to 95°]", "S1": "2 Y at 2.78 Å, 1 U at 2.83 Å and 3 Cs (1 at 3.44 and 2 at 3.48 Å)", "S2": "2 Y at 2.78 Å, 1 U at 2.83 Å and 3 Cs (1 at 3.44 and 2 at 3.49 Å)"}, "lowest_mixture_of_other_formulas": [{"formula": "CsYS2", "space_group": "P6_3/mmc", "share_of_atoms": 0.667, "formation_energy_eV_per_atom": -2.181, "structure_is_by_analogy": true}, {"formula": "CsUS2", "space_group": "P6_3/mmc", "share_of_atoms": 0.333, "formation_energy_eV_per_atom": -1.758, "structure_is_from": "Alexandria"}], "energy_above_that_mixture_meV_per_atom": 6}, "notes_on_the_results": {"notes": ["The values with spin–orbit coupling rest on a further run, with no atom moved and the spins started along c. All the others leave it out. With Pa to Cm we haven't tested the coupling's effect on the formation energy against measurement, and it can differ much between functionals and between programs. The states vary steeply with energy near the Fermi level, so their average can be far from the density at that level itself.", "The states at the Fermi level are averaged over about 0.1 eV. Its bands overlap so little that this average may be what gives it most of them, so they and the Sommerfeld coefficient are only rough.", "Through its 6 S, Y shares edges with 3 Y and 3 U. Through its 6 S, U shares edges with 6 Y. That count leaves out Cs.", "The magnetic order is undecided, since the lowest states are too close to rank with confidence. The spins lie 7.1 Å or more apart and hardly couple, so they would be paramagnetic at all but the lowest temperatures.", "It has no gap, as the valence and conduction bands overlap, by at least 0.03 eV. r²SCAN puts the filled 5f levels of uranium too high and the empty ones too low, which can close a gap, and then makes its magnetic order unreliable.", "With spin–orbit coupling it has no gap, as the valence and conduction bands, of both spins together, overlap by at least 0.05 eV. Without it there is none, as they overlap by at least 0.03 eV. The two overlaps come from different k-points, so a change in them needn't all be the coupling's.", "Its bands, in r²SCAN+rVV10, touch or overlap only slightly, and that functional can close a real gap."]}, "run_times": {"relaxation_and_ground_state": ["The learned potential PET-OMat, first guess at the structure, which DFT may not use (12 atoms): 9 s on 4 vCPUs (AMD EPYC).", "r²SCAN+rVV10 single point (12 atoms, 30 k-points, spin-polarised): 2.2 min on 4 vCPUs (Intel Xeon).", "r²SCAN+rVV10 single point, 7 runs (spin-polarised): from 23 s (12 atoms, 180 k-points, light settings) to 1.8 min (12 atoms, 240 k-points) on 16 vCPUs, summing to 7.5 min.", "r²SCAN+rVV10 relaxation (12 atoms, 108 k-points, spin-polarised, 5 steps): 1.8 min on 16 vCPUs (AMD EPYC).", "r²SCAN+rVV10 single point, 4 runs: from 11 s (12 atoms, 180 k-points, light settings) to 3.6 min (24 atoms, 120 k-points, spin-polarised) on 16 vCPUs (Intel Xeon), summing to 9.2 min.", "r²SCAN+rVV10 single point with band energies, 4 runs (12 atoms, 240 k-points, spin-polarised): from 77 s (bands at 21 k-points) to 4.0 min (bands at 201 k-points) on 16 vCPUs (Intel Xeon), summing to 8.7 min.", "r²SCAN+rVV10 single point with density of states (12 atoms, 4×4×4 k-mesh, 8×8×8 k-mesh for the density of states, spin-polarised): 86 s on 16 vCPUs (Intel Xeon).", "r²SCAN+rVV10+SOC single point with density of states (12 atoms, 4×4×4 k-mesh, 8×8×8 k-mesh for the density of states): 9.3 min on 16 vCPUs (Intel Xeon).", "r²SCAN+rVV10+SOC single point with band energies (12 atoms, 4×4×4 k-mesh, bands at 14 k-points): 2.6 min on 16 vCPUs (Intel Xeon).", "Together these used 11 vCPU-hours."]}}